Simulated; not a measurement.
{"formula": "La2Mn2O3Se2", "space_group": "I4/mmm", "property": "surface energy and band edges", "of": {"face": "(0 0 1)", "terminations": ["half a plane of Se, with La at 1.68 Å beneath it as cut", "half a plane of Se, with Mn2O at 1.90 Å beneath it as cut"]}, "method": {"name": "r²SCAN on a slab, with HSE06 for the band edges that are marked so", "program": "dft", "known_error": "Magnets with a gap are untested, and on ten faces of other crystals ionisation energies were on average 0.8 eV too low in r²SCAN and 0.4 eV off in HSE06, and up to 1.7 and 1.1 too low."}, "notes": ["The slab was started in the crystal's magnetic order, and no other was tried at the face.", "The band edges are the crystal's own, and leave out the face's states in the gap, which either side may hold.", "The moments are sizes, for each element's outermost atoms, however deep those lie. Each is within a sphere whose radius is about 0.4 of its atom's shortest bond, so a change in that bond at the face changes the value by that alone.", "The cut leaves half of one plane on each side, and a face that ends in a whole plane can have very different values.", "The cut breaks 11.8 La–Se (3.36 Å) and 11.8 Mn–Se (2.80 Å) bonds per nm², for the two new faces together.", "The slab's two sides differ, so its energy and stress are their means, and any pair of numbers is in the order of the terminations.", "The slab's atoms weren't shaken in DFT, so any distortion that orders the orbitals at the face may have been missed. In our tests with a U on six faces whose ions have a choice of orbitals, shaking lowered two surface energies, by 12 and 23%.", "The slab is bare and stoichiometric. A learned potential (PET-OMat) chose its cut and starting positions, from which r²SCAN relaxed it, with its middle held. A reconstruction may have been missed.", "The remaining notes are on the crystal's structure and ground state.", "r²SCAN can choose the wrong magnetic order, or give one to a crystal that really has none."], "caution": "The crystal's structure or ground state is in some doubt; see the notes after the results.", "structure": {"cell": {"a": 4.11, "c": 19.154}, "sites": [["La", "4e", 0, 0, 0.1867], ["Mn", "4c", 0, 0.5, 0], ["O", "2a", 0, 0, 0], ["O", "4d", 0, 0.5, 0.25], ["Se", "4e", 0, 0, 0.401]], "relaxed_in": "r²SCAN", "starting_structure": "a calculated one from the Materials Project", "slab": {"atoms": 54, "thickness_A": 28.7, "surface_cell": {"a": 5.81, "b": 5.81, "gamma": 90.0}}}, "values": {"mean_surface_energy_J_per_m2": 0.87, "ionisation_energy_eV": [5.22, 5.45], "electron_affinity_eV": [3.91, 4.14], "ionisation_energy_hse06_eV": [5.94, 6.15], "electron_affinity_hse06_eV": [3.43, 3.65], "filled_surface_states_above_valence_top_eV": 0.34, "mean_tensile_surface_stress_averaged_over_directions_N_per_m": 0.2, "outer_atoms_move_out_from_slab_middle_A": [{"Se": -0.25}, {"Se": -0.26}], "moment_within_spheres_of_topmost_atoms_μB": [{"Mn": 3.91}, {"Mn": 3.88}], "their_moment_within_spheres_in_the_crystal_μB": [{"Mn": 3.92}, {"Mn": 3.92}]}, "ground_state": {"method": "r²SCAN", "program": "dft", "energy_above_hull_meV_per_atom": 0, "magnetic_order": "antiferromagnetic"}, "notes_on_the_results": {"notes": ["The remaining notes are on the crystal's structure and ground state.", "Without a U, the gap in r²SCAN of a compound with moments on an open d shell can be several times too narrow."]}, "run_times": {"this_property": ["The learned potential PET-OMat, first guess at the structure, which DFT may not use (9 atoms): 11 s on 4 vCPUs (AMD EPYC).", "The learned potential PET-OMat, screening and relaxations of candidate slabs, 4 runs (at most 96 atoms): from 58 s (1 face) to 7.7 min (12 faces) on 16 vCPUs (AMD EPYC), summing to 12 min.", "r²SCAN single point, 22 runs (spin-polarised): from 6 s (18 atoms, 48 k-points) to 4.4 min (18 atoms, 714 k-points) on 16 vCPUs, summing to 28 min.", "r²SCAN single point, 5 runs (spin-polarised): from 17 s (9 atoms, 70 k-points) to 33 s (18 atoms, 60 k-points) on 4 vCPUs (Intel Xeon), summing to 2.0 min.", "r²SCAN single point (90 atoms, 42 k-points, spin-polarised, cell with vacuum): 20 min on 32 vCPUs (Intel Xeon).", "r²SCAN relaxation in a fixed cell, 10 runs (spin-polarised, cell with vacuum): from 21 s (36 atoms, 9 k-points, 4 steps) to 3.2 min (54 atoms, 16 k-points, 4 steps) on 16 vCPUs, summing to 17 min.", "r²SCAN single point with band energies, 5 runs (spin-polarised, cell with vacuum): from 2.1 min (54 atoms, 25 k-points, bands at 38 k-points) to 8.2 min (90 atoms, 10 k-points, bands at 15 k-points) on 16 vCPUs, summing to 24 min.", "r²SCAN single point with band energies (9 atoms, 75 k-points, bands at 1 k-point, spin-polarised): 10 s on 4 vCPUs (Intel Xeon).", "HSE06 single point with band energies (9 atoms, 75 k-points, bands at 5 k-points, spin-polarised): 59 s on 16 vCPUs (Intel Xeon).", "HSE06 single point, 5 runs (spin-polarised, cell with vacuum): from 2.3 min (54 atoms, 3 k-points) to 5.5 min (36 atoms, 9 k-points) on 16 vCPUs, summing to 19 min.", "Together these used 38 vCPU-hours.", "These runs were for 6 cuts of its faces together."]}}